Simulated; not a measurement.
{"formula": "LaYPd5Si2", "space_group": "P4/mmm", "property": "electric field gradients and quadrupole couplings", "method": {"name": "r²SCAN", "program": "dft", "known_error": "In our tests on 74 crystals, 83 quadrupole couplings of various elements lay typically 10% from the measured ones, and within 25% four times in five, though small ones can be far off."}, "caution": "Some of these results are doubtful; see the notes after them.", "structure": {"cell": {"a": 4.205, "c": 9.039}, "sites": [["La", "1a", 0, 0, 0], ["Y", "1b", 0, 0, 0.5], ["Pd", "1c", 0.5, 0.5, 0], ["Pd", "4i", 0, 0.5, 0.2382], ["Si", "2h", 0.5, 0.5, 0.371]], "relaxed_in": "r²SCAN", "starting_structure": "a calculated one from the Alexandria database"}, "values": {"sites": null}, "ground_state": {"method": "r²SCAN", "program": "dft", "energy_above_hull_meV_per_atom": 37, "magnetic_order": "none"}, "notes_on_the_results": {"notes": ["The gradients are for atoms at rest. Vzz is the tensor's principal value of largest size, in 10²¹ V/m², and η its asymmetry. C_Q is the size of eQVzz/h, for ¹³⁹La, which has spin 7/2 and Q = +206 mb (Stone, IAEA, INDC(NDS)-0833, 2021). A site's number counts its element's sites in the structure's order. None is given as a value, since a gradient at La didn't settle.", "The gradient at La didn't settle, since its Vzz of about +0.13 changes by 0.06 on a coarser mesh of k-points.", "Vzz at other sites: Y −2.85, Pd1 −9.64, Pd2 −4.66, Si +1.28.", "At another element's site that isn't called unsure, a coarser mesh of k-points may change the gradient by up to a quarter, or by 0.04 × 10²¹ V/m² where it is small."]}, "run_times": {"this_property": ["r²SCAN single point with electric field gradients (9 atoms, 2,352 k-points): 11 s on 16 vCPUs (AMD EPYC).", "r²SCAN single point with electric field gradients (9 atoms, 1,152 k-points): 28 s on 4 vCPUs (AMD EPYC).", "Together these used 4.8 vCPU-minutes."]}}